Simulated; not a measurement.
{"material": "Hf₂Pd on GaN(10-10)", "family": "contacts to nitride semiconductors", "design": {"semiconductor": "GaN", "face": "(10-10)", "contact": "Hf2Pd"}, "name": "Hf₂Pd on GaN(10-10)", "semiconductor": "GaN", "semiconductor_face": "(10-10)", "contact": "Hf2Pd", "contact_structure": "relaxed from COD 1522586", "contact_space_group": "I4/mmm", "spin": "none, so any magnetic order is left out", "terminating_element": null, "segregated_element": null, "method": "Periodic cells of alternating semiconductor and contact, each with two interfaces and its own orientation of the contact, which takes the strain. The learned potential PET-MAD chose each cell's endings and arrangement. Our DFT code then relaxed all but the semiconductor's middle in r²SCAN (PAW, 480 eV). A barrier joins r²SCAN's Fermi level to the bulk's HSE06 band edges through the electrostatic potential in that middle, with spin–orbit coupling in the valence edge. It and the interface energy are means of the cell's two interfaces. The interface energy is against the bulk semiconductor and the strained contact, whose strain energy is the learned potential's, at the chemical potentials given, which are in the middle of any range that is left free, and against the pure element for any added atoms. That with no reservoir has each cell at the potentials that favour it least, of those that the two crystals allow. A relaxation has settled once its forces are under 0.12 eV/Å and the next step promises under 0.03 eV, or once they are under 0.35 eV/Å and two steps have gained under 0.03 eV.", "check_against_measurements": {"summary": "This method failed its comparison with measurements on such contacts. Against published electron barriers of 13 contacts on GaN and AlN, it was 1.16 eV off (root mean square), though studies of n-type and p-type layers differ by more than that among themselves. Within one study, the difference between two contacts was 1.00 eV off, which is worse than the 0.42 eV of predicting none. AlGaN₂, BN, most compounds and interface energies are unchecked. That comparison came before the search was made to favour stoichiometric faces, and a rerun of most of its cases was still worse than predicting none. The calculated gaps of GaN and AlN are 3.15 and 5.61 eV, against a measured 3.43 (Liu et al., MRS Proceedings) and 6.02 (Physical Review B 82, 075208, 2010). So these values are this method's, and aren't known to be a real contact's.", "properties": {}}, "notes": ["every interface is clean and at 0 K; the search lets the outer 3 to 4 Å of each crystal mix, which for a reactive metal can take up most or all of the contact, as that may be only 11 Å thick", "the search is short and can miss the lowest arrangement, and the barriers have no image lowering or band bending", "the k-mesh is shifted to leave out the zone's centre, so states at a band's very edge aren't sampled; a negative barrier means that the Fermi level lies in the band, and its size is rough", "VASP supplied the band edges' small steps from the k-mesh to the true extrema, and the spin–orbit shift", "in choosing the cells, any more or less N than a stoichiometric face has was priced at whichever end of the semiconductor's range of chemical potentials favours it least"], "caution": "Some of these results are doubtful; see the notes after them.", "electron_barrier_eV": 0.7, "hole_barrier_eV": 2.46, "hse06_band_gap_eV": 3.15, "interface_energy_J_per_m2": -0.54, "interface_energy_with_no_reservoir_J_per_m2": -0.08, "values_are": "means over the cells", "cells_without_a_result": 0, "barrier_standard_error_eV": 0.27, "barrier_standard_error_is": "from the 0.27 eV by which such a contact's cells usually scatter", "chemical_potentials_against_the_elements_eV": {"Ga": -0.65, "N": -0.65, "Hf": -0.39, "Pd": -0.78}, "cells": [{"contact_face": "(001)", "contact_strains_percent": [5.9, -2.5], "area_angstrom2": 66.2, "formula": "Ga70Hf35N74Pd19", "electron_barrier_eV": 0.7, "hole_barrier_eV": 2.46, "interface_energy_J_per_m2": -0.54, "rough_electron_barriers_at_the_semiconductors_upper_and_lower_faces_from_the_field_in_its_middle_eV": [0.48, 0.91], "k_mesh": [4, 4, 1], "largest_force_eV_per_angstrom": 0.073, "relaxation_settled": true, "thickest_mixed_layer_angstrom": 0.8, "contact_atoms": 54, "contact_atoms_over_3.6_angstrom_from_the_semiconductors": 29, "structure_from_the_learned_potential": {"lattice_angstrom": [[6.377, 0.0, 0.0], [0.0, 10.388, 0.0], [3.181, -2.623, 40.779]], "species": ["Hf", "Hf", "Hf", "Hf", "Hf", "Hf", "Pd", "Pd", "Pd", "Pd", "Pd", "Pd", "Hf", "Pd", "Hf", "Hf", "Hf", "Hf", "N", "Ga", "Ga", "N", "N", "Ga", "N", "N", "Ga", "N", "N", "Ga", "Ga", "Ga", "Ga", "N", "N", "N", "N", "N", "Ga", "Ga", "Ga", "N", "Ga", "Ga", "Ga", "Ga", "N", "N", "N", "Ga", "N", "N", "N", "N", "N", "Ga", "Ga", "Ga", "Ga", "Ga", "N", "Ga", "N", "Ga", "N", "Ga", "N", "Ga", "N", "Ga", "N", "Ga", "N", "Ga", "N", "Ga", "N", "Ga", "N", "Ga", "N", "Ga", "N", "Ga", "N", "Ga", "N", "Ga", "N", "Ga", "N", "Ga", "N", "Ga", "N", "Ga", "N", "Ga", "N", "Ga", "N", "Ga", "N", "Ga", "N", "Ga", "N", "Ga", "N", "Ga", "N", "Ga", "N", "Ga", "N", "Ga", "N", "Ga", "N", "Ga", "N", "Ga", "N", "Ga", "Ga", "Ga", "Ga", "N", "N", "N", "N", "N", "Ga", "N", "Ga", "Ga", "Ga", "N", "N", "Ga", "Ga", "Ga", "N", "N", "Ga", "N", "N", "N", "N", "Ga", "Ga", "Ga", "Ga", "N", "N", "N", "N", "Ga", "Ga", "N", "N", "Hf", "Hf", "N", "Hf", "Hf", "Hf", "Hf", "Pd", "Pd", "Pd", "Pd", "Pd", "Pd", "Hf", "Hf", "Hf", "Hf", "Hf", "Hf", "Hf", "Hf", "Hf", "Hf", "Hf", "Hf", "Pd", "Pd", "Pd", "Pd", "Pd", "Pd", "Hf", "Hf", "Hf", "Hf", "Hf", "Hf"], "cartesian_positions_angstrom": [[-0.002, 8.111, -17.147], [3.183, 8.13, -16.815], [-0.006, 4.476, -16.873], [6.374, 1.379, -16.858], [3.186, 1.336, -16.819], [3.184, 4.428, -16.806], [4.873, 10.015, -15.461], [1.498, 10.025, -15.455], [1.579, 6.133, -15.452], [4.784, 6.143, -15.456], [1.725, 3.014, -14.673], [4.634, 3.033, -14.66], [0.005, 8.011, -14.34], [3.188, 8.194, -13.938], [3.19, 0.598, -13.301], [3.187, 5.41, -13.205], [6.374, 4.949, -13.169], [6.38, 0.376, -13.056], [-0.001, 8.688, -12.498], [1.486, 2.758, -12.032], [4.896, 2.759, -12.028], [1.534, 5.769, -11.977], [4.839, 5.775, -11.978], [4.654, 7.847, -11.926], [1.668, 0.728, -11.915], [4.713, 0.729, -11.916], [1.72, 7.842, -11.926], [1.601, 3.234, -10.127], [4.775, 3.235, -10.126], [1.587, 5.184, -10.094], [4.789, 5.185, -10.095], [4.765, 10.383, -10.086], [1.612, 10.383, -10.086], [4.75, 8.425, -10.087], [1.625, 8.424, -10.088], [6.377, 0.624, -9.211], [3.188, 5.824, -9.206], [6.376, 5.833, -9.196], [3.188, 2.585, -9.206], [6.377, 2.582, -9.205], [6.376, 7.788, -9.198], [3.188, 0.634, -9.177], [3.188, 7.775, -9.14], [6.377, 10.381, -7.346], [3.188, 5.181, -7.345], [6.377, 5.186, -7.345], [6.377, 3.228, -7.373], [3.188, 3.228, -7.37], [6.376, 8.425, -7.365], [3.188, 10.382, -7.328], [3.188, 8.426, -7.332], [1.594, 5.828, -6.441], [4.782, 5.828, -6.441], [1.59, 0.638, -6.438], [4.786, 0.638, -6.438], [4.783, 2.594, -6.437], [1.594, 2.594, -6.437], [1.589, 7.786, -6.424], [4.788, 7.786, -6.424], [4.784, 0.001, -4.591], [4.784, 8.432, -4.6], [4.783, 5.193, -4.593], [4.782, 3.237, -4.606], [1.593, 0.001, -4.591], [1.592, 8.432, -4.599], [1.595, 5.193, -4.593], [1.594, 3.237, -4.606], [3.188, 7.792, -3.682], [3.188, 5.836, -3.682], [3.188, 2.599, -3.682], [3.188, 0.642, -3.682], [6.377, 7.792, -3.682], [6.377, 5.836, -3.682], [6.377, 2.599, -3.682], [6.377, 0.642, -3.682], [6.377, 0.002, -1.841], [6.377, 8.433, -1.841], [6.377, 5.196, -1.841], [6.377, 3.239, -1.841], [3.188, 0.002, -1.841], [3.188, 8.433, -1.841], [3.188, 5.196, -1.841], [3.188, 3.239, -1.841], [4.783, 7.792, -0.92], [4.783, 5.836, -0.92], [4.783, 2.599, -0.92], [4.783, 0.642, -0.92], [1.594, 7.792, -0.92], [1.594, 5.836, -0.92], [1.594, 2.599, -0.92], [1.594, 0.642, -0.92], [1.594, 0.002, 0.92], [1.594, 8.433, 0.92], [1.594, 5.196, 0.92], [1.594, 3.239, 0.92], [4.783, 0.002, 0.92], [4.783, 8.433, 0.92], [4.783, 5.196, 0.92], [4.783, 3.239, 0.92], [6.377, 7.792, 1.841], [6.377, 5.836, 1.841], [6.377, 2.599, 1.841], [6.377, 0.642, 1.841], [3.188, 7.792, 1.841], [3.188, 5.836, 1.841], [3.188, 2.599, 1.841], [3.188, 0.642, 1.841], [3.188, 0.002, 3.682], [3.188, 8.433, 3.682], [3.188, 5.196, 3.682], [3.188, 3.239, 3.682], [6.377, 0.002, 3.682], [6.377, 8.433, 3.682], [6.377, 5.196, 3.682], [6.377, 3.239, 3.682], [1.595, 7.792, 4.586], [1.594, 5.836, 4.613], [1.594, 2.6, 4.59], [1.593, 0.644, 4.599], [4.783, 7.792, 4.586], [4.782, 5.836, 4.613], [4.784, 2.6, 4.59], [4.783, 0.644, 4.599], [4.786, 10.39, 6.421], [1.592, 10.39, 6.421], [4.783, 5.193, 6.439], [1.595, 5.193, 6.439], [4.783, 8.431, 6.434], [1.594, 8.431, 6.434], [4.785, 3.24, 6.444], [1.593, 3.24, 6.444], [3.188, 0.644, 7.341], [3.189, 7.788, 7.326], [6.377, 0.639, 7.355], [6.378, 7.79, 7.328], [3.189, 2.598, 7.336], [6.378, 2.593, 7.342], [6.377, 5.832, 7.383], [3.188, 5.831, 7.385], [3.189, 10.39, 9.157], [6.378, 10.388, 9.184], [6.378, 5.196, 9.204], [3.189, 8.429, 9.178], [6.378, 8.428, 9.18], [3.189, 5.201, 9.209], [3.189, 3.251, 9.2], [6.378, 3.247, 9.211], [4.784, 0.654, 10.073], [1.593, 0.655, 10.072], [4.785, 7.816, 10.072], [1.594, 7.816, 10.073], [1.602, 2.602, 10.092], [4.777, 2.601, 10.092], [4.79, 5.842, 10.177], [1.589, 5.842, 10.18], [1.605, 8.484, 11.898], [4.778, 8.482, 11.898], [4.591, 0.149, 11.966], [1.791, 0.151, 11.966], [4.75, 3.215, 11.995], [1.63, 3.214, 11.995], [4.846, 5.306, 12.205], [1.537, 5.304, 12.209], [3.193, 6.096, 12.971], [0.002, 2.414, 13.12], [3.191, 2.347, 13.164], [0.003, 8.534, 13.181], [3.192, 8.132, 13.195], [4.865, 0.368, 14.631], [1.505, 0.372, 14.631], [4.799, 3.503, 15.199], [1.568, 3.505, 15.199], [4.896, 7.402, 15.287], [1.474, 7.402, 15.288], [3.183, 9.081, 16.601], [3.185, 5.459, 16.415], [3.183, 1.877, 16.628], [6.372, 1.879, 16.655], [6.372, 9.129, 16.662], [6.374, 5.408, 16.474], [4.765, 0.286, 18.707], [4.764, 7.144, 18.502], [4.763, 3.806, 18.532], [1.599, 0.286, 18.707], [1.599, 7.144, 18.501], [1.602, 3.806, 18.531], [3.179, 2.164, 20.218], [3.179, 8.783, 20.182], [3.18, 5.493, 20.348], [6.368, 2.163, 20.18], [6.369, 8.783, 20.137], [6.368, 5.497, 20.252], [4.78, 0.273, 21.82], [4.795, 7.281, 21.92], [4.798, 3.693, 21.93], [1.572, 0.274, 21.82], [1.564, 7.279, 21.921], [1.558, 3.696, 21.931]]}, "structure_relaxed_in_r2scan": {"lattice_angstrom": [[6.377, 0.0, 0.0], [0.0, 10.388, 0.0], [3.187, -2.747, 40.818]], "species": ["Hf", "Hf", "Hf", "Hf", "Hf", "Hf", "Pd", "Pd", "Pd", "Pd", "Pd", "Pd", "Hf", "Pd", "Hf", "Hf", "Hf", "Hf", "N", "Ga", "Ga", "N", "N", "Ga", "N", "N", "Ga", "N", "N", "Ga", "Ga", "Ga", "Ga", "N", "N", "N", "N", "N", "Ga", "Ga", "Ga", "N", "Ga", "Ga", "Ga", "Ga", "N", "N", "N", "Ga", "N", "N", "N", "N", "N", "Ga", "Ga", "Ga", "Ga", "Ga", "N", "Ga", "N", "Ga", "N", "Ga", "N", "Ga", "N", "Ga", "N", "Ga", "N", "Ga", "N", "Ga", "N", "Ga", "N", "Ga", "N", "Ga", "N", "Ga", "N", "Ga", "N", "Ga", "N", "Ga", "N", "Ga", "N", "Ga", "N", "Ga", "N", "Ga", "N", "Ga", "N", "Ga", "N", "Ga", "N", "Ga", "N", "Ga", "N", "Ga", "N", "Ga", "N", "Ga", "N", "Ga", "N", "Ga", "N", "Ga", "N", "Ga", "N", "Ga", "Ga", "Ga", "Ga", "N", "N", "N", "N", "N", "Ga", "N", "Ga", "Ga", "Ga", "N", "N", "Ga", "Ga", "Ga", "N", "N", "Ga", "N", "N", "N", "N", "Ga", "Ga", "Ga", "Ga", "N", "N", "N", "N", "Ga", "Ga", "N", "N", "Hf", "Hf", "N", "Hf", "Hf", "Hf", "Hf", "Pd", "Pd", "Pd", "Pd", "Pd", "Pd", "Hf", "Hf", "Hf", "Hf", "Hf", "Hf", "Hf", "Hf", "Hf", "Hf", "Hf", "Hf", "Pd", "Pd", "Pd", "Pd", "Pd", "Pd", "Hf", "Hf", "Hf", "Hf", "Hf", "Hf"], "cartesian_positions_angstrom": [[-0.001, 8.142, -17.134], [3.188, 8.133, -16.772], [-0.0, 4.62, -16.88], [6.376, 1.464, -16.839], [3.188, 1.43, -16.845], [3.188, 4.564, -16.879], [4.834, 10.06, -15.476], [1.542, 10.06, -15.476], [1.648, 6.132, -15.321], [4.728, 6.132, -15.321], [1.629, 2.748, -14.802], [4.748, 2.747, -14.802], [-0.0, 8.065, -14.352], [3.188, 8.26, -13.912], [3.188, 0.573, -13.286], [3.189, 5.148, -13.104], [6.377, 4.908, -13.126], [6.377, 0.538, -13.124], [-0.0, 8.704, -12.523], [1.632, 2.804, -12.043], [4.745, 2.804, -12.043], [1.543, 5.787, -11.952], [4.834, 5.787, -11.952], [4.659, 7.838, -11.944], [1.647, 0.752, -11.918], [4.73, 0.752, -11.918], [1.718, 7.838, -11.944], [1.598, 3.25, -10.097], [4.778, 3.25, -10.097], [1.586, 5.193, -10.082], [4.79, 5.193, -10.082], [4.771, 10.398, -10.115], [1.606, 10.398, -10.115], [4.754, 8.438, -10.091], [1.623, 8.438, -10.091], [6.377, 0.635, -9.206], [3.188, 5.846, -9.185], [6.377, 5.856, -9.18], [3.188, 2.598, -9.202], [6.377, 2.593, -9.217], [6.377, 7.808, -9.213], [3.188, 0.644, -9.184], [3.188, 7.798, -9.154], [6.377, 10.39, -7.361], [3.188, 5.191, -7.348], [6.377, 5.194, -7.349], [6.377, 3.237, -7.361], [3.188, 3.238, -7.351], [6.377, 8.435, -7.36], [3.188, 10.392, -7.348], [3.188, 8.437, -7.326], [1.594, 5.836, -6.433], [4.783, 5.836, -6.433], [1.591, 0.643, -6.437], [4.786, 0.643, -6.437], [4.784, 2.6, -6.441], [1.592, 2.6, -6.441], [1.588, 7.792, -6.432], [4.788, 7.793, -6.433], [4.784, 0.002, -4.6], [4.784, 8.434, -4.594], [4.783, 5.194, -4.598], [4.783, 3.239, -4.597], [1.593, 0.002, -4.6], [1.593, 8.434, -4.594], [1.594, 5.194, -4.598], [1.594, 3.239, -4.597], [3.188, 7.792, -3.682], [3.188, 5.836, -3.682], [3.188, 2.599, -3.682], [3.188, 0.642, -3.682], [6.377, 7.792, -3.682], [6.377, 5.836, -3.682], [6.377, 2.599, -3.682], [6.377, 0.642, -3.682], [6.377, 0.002, -1.841], [6.377, 8.433, -1.841], [6.377, 5.196, -1.841], [6.377, 3.239, -1.841], [3.188, 0.002, -1.841], [3.188, 8.433, -1.841], [3.188, 5.196, -1.841], [3.188, 3.239, -1.841], [4.783, 7.792, -0.92], [4.783, 5.836, -0.92], [4.783, 2.599, -0.92], [4.783, 0.642, -0.92], [1.594, 7.792, -0.92], [1.594, 5.836, -0.92], [1.594, 2.599, -0.92], [1.594, 0.642, -0.92], [1.594, 0.002, 0.92], [1.594, 8.433, 0.92], [1.594, 5.196, 0.92], [1.594, 3.239, 0.92], [4.783, 0.002, 0.92], [4.783, 8.433, 0.92], [4.783, 5.196, 0.92], [4.783, 3.239, 0.92], [6.377, 7.792, 1.841], [6.377, 5.836, 1.841], [6.377, 2.599, 1.841], [6.377, 0.642, 1.841], [3.188, 7.792, 1.841], [3.188, 5.836, 1.841], [3.188, 2.599, 1.841], [3.188, 0.642, 1.841], [3.188, 0.002, 3.682], [3.188, 8.433, 3.682], [3.188, 5.196, 3.682], [3.188, 3.239, 3.682], [6.377, 0.002, 3.682], [6.377, 8.433, 3.682], [6.377, 5.196, 3.682], [6.377, 3.239, 3.682], [1.594, 7.79, 4.594], [1.594, 5.834, 4.614], [1.594, 2.6, 4.593], [1.593, 0.645, 4.59], [4.782, 7.79, 4.594], [4.782, 5.834, 4.614], [4.783, 2.6, 4.593], [4.784, 0.645, 4.59], [4.786, 10.389, 6.42], [1.59, 10.389, 6.42], [4.782, 5.195, 6.456], [1.594, 5.195, 6.456], [4.782, 8.43, 6.435], [1.594, 8.43, 6.435], [4.784, 3.242, 6.436], [1.592, 3.242, 6.436], [3.188, 0.647, 7.312], [3.188, 7.789, 7.348], [6.377, 0.642, 7.333], [6.377, 7.791, 7.347], [3.188, 2.602, 7.34], [6.377, 2.596, 7.346], [6.377, 5.836, 7.39], [3.188, 5.835, 7.395], [3.188, 10.385, 9.139], [6.377, 10.384, 9.178], [6.377, 5.206, 9.237], [3.188, 8.421, 9.188], [6.377, 8.422, 9.185], [3.188, 5.21, 9.246], [3.188, 3.267, 9.179], [6.377, 3.259, 9.19], [4.774, 0.658, 10.021], [1.602, 0.658, 10.021], [4.788, 7.81, 10.113], [1.588, 7.81, 10.113], [1.601, 2.601, 10.074], [4.775, 2.6, 10.074], [4.788, 5.833, 10.217], [1.589, 5.833, 10.217], [1.586, 8.524, 11.903], [4.789, 8.525, 11.903], [4.604, 0.184, 11.933], [1.772, 0.184, 11.933], [4.782, 3.184, 11.967], [1.594, 3.184, 11.967], [4.821, 5.258, 12.261], [1.554, 5.259, 12.261], [3.188, 6.144, 13.052], [-0.0, 2.227, 13.084], [3.188, 2.303, 13.11], [-0.001, 8.778, 13.191], [3.188, 8.175, 13.204], [4.726, 0.258, 14.716], [1.65, 0.259, 14.715], [4.832, 3.478, 15.134], [1.542, 3.478, 15.134], [4.948, 7.365, 15.203], [1.427, 7.365, 15.203], [3.187, 9.02, 16.596], [3.187, 5.434, 16.391], [3.187, 1.895, 16.63], [6.376, 1.88, 16.662], [6.376, 9.054, 16.689], [6.376, 5.39, 16.475], [4.766, 0.256, 18.69], [4.764, 7.131, 18.493], [4.763, 3.773, 18.505], [1.609, 0.256, 18.691], [1.61, 7.131, 18.493], [1.611, 3.773, 18.505], [3.187, 2.126, 20.231], [3.187, 8.74, 20.263], [3.186, 5.433, 20.35], [6.375, 2.114, 20.214], [6.375, 8.769, 20.22], [6.375, 5.464, 20.225], [4.78, 0.259, 21.855], [4.802, 7.207, 21.99], [4.809, 3.671, 21.963], [1.593, 0.259, 21.855], [1.571, 7.207, 21.99], [1.564, 3.67, 21.963]]}}], "notes_on_the_results": {"notes": ["a negative interface energy may mean that the two crystals gain by reacting, or may come from where a free chemical potential was put in its range. The barrier is that of the arrangements found, and another search could give a different one", "the search could add or remove atoms at the chemical potentials given, as if from a reservoir, and the interface energy includes what that gained; had the two crystals been their only source, with pure elements left over, the same cells would give −0.08 J/m², or less if those elements reacted in turn"]}, "run_times": ["structure search with the learned potential PET-MAD (198 atoms): 1,048 s on 16 vCPUs (AMD EPYC).", "r²SCAN relaxation in our DFT code (198 atoms): 691 s on 16 vCPUs (AMD EPYC).", "r²SCAN single point in our DFT code (198 atoms): 493 s on 60 vCPUs (AMD EPYC)."]}